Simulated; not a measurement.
{"formula": "V2PTe2", "space_group": "R-3m", "property": "plasma frequency and Fermi velocity", "method": {"name": "r²SCAN+rVV10", "program": "The DFT code and BoltzTraP2 26.3.1", "known_error": "In our tests on 28 metals, its plasma frequencies missed the measured ones by 13% in the median and were mostly too high, most of all in the magnets Fe and FeSn, at 1.7 and 2.6 times the measured."}, "notes": ["BoltzTraP2 interpolated the bands from 722 irreducible k-points. The sums over the Fermi surface are at 300 K, without spin–orbit coupling, averaged over magnetic domains. The plasma frequency is Drude's, unscreened. All electrons are taken to have one mean free path λ, which isn't calculated. Correlations that make electrons heavier are left out.", "These are the figures of the magnetic order that is given, and can change much with that order.", "The remaining notes are on the crystal's structure and ground state.", "r²SCAN+rVV10 can give a metal moments that are too large, or that the real one lacks, and can choose the wrong order."], "caution": "The crystal's structure or ground state is in some doubt; see the notes after the results.", "values": {"plasma_frequency_eV": 1.65, "rms_fermi_velocity_1e5_m_per_s": 2.38, "resistivity_times_mean_free_path_1e-16_ohm_m2": 46.0, "lowest_plasma_frequency_eV": 0.68, "highest_plasma_frequency_eV": 1.96, "resistivity_times_mean_free_path_along_best_axis_1e-16_ohm_m2": 33.1, "resistivity_times_mean_free_path_along_worst_axis_1e-16_ohm_m2": 210}, "structure": {"cell": {"a": 3.598, "c": 28.517}, "sites": [["V", "6c", 0, 0, 0.3753], ["P", "3a", 0, 0, 0], ["Te", "6c", 0, 0, 0.2286]], "relaxed_in": "r²SCAN+rVV10", "starting_structure": "a calculated one from the Alexandria database"}, "ground_state": {"method": "r²SCAN+rVV10", "program": "dft", "energy_above_hull_meV_per_atom": 102, "magnetic_order": "antiferromagnetic", "kind_of_order_is_decided_in_this_method": false}, "notes_on_the_results": {"notes": ["The plasma frequency is 1.96 eV in the ab plane and 0.68 along c, with a root mean square of 1.65. On their own k-mesh, these sums have 0.39 states per eV and atom at the Fermi level.", "The resistivity times λ is 33.1 × 10⁻¹⁶ Ω m² in the ab plane and 210 along c, with a harmonic mean of 46.0.", "The remaining notes are on the crystal's structure and ground state.", "The magnetic order is undecided, since the states that were compared may fill their orbitals differently.", "In its magnetic order, a distortion strains the crystal by up to 2.8%, which is averaged out in the structure that is given."]}, "run_times": {"this_property": ["r²SCAN+rVV10 single point with band energies, 5 runs (10 atoms, 512 k-points, spin-polarised): from 25 s (bands at 104 k-points) to 44 s (bands at 722 k-points) on 16 vCPUs (AMD EPYC), summing to 2.9 min.", "BoltzTraP2, band interpolation and Boltzmann transport, 3 runs (10 atoms, 10 bands): from 4 s (104 irreducible k-points) to 7 s (722 irreducible k-points) on 4 vCPUs (AMD EPYC), summing to 16 s.", "Together these used 47 vCPU-minutes."]}}